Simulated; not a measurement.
{"formula": "Mn2MoGe", "space_group": "I4/mmm", "property": "magnetocrystalline anisotropy and orbital moments", "method": {"name": "r²SCAN with spin–orbit coupling, in the projected form, by second variation, summed by tetrahedra", "program": "dft", "known_error": "On 20 ferromagnetic metals in our tests, given their measured structures and orders, it had the measured easy direction for 16 and the anisotropy constant within a factor of two for 10, but another order can reverse its sign. r²SCAN has no unique form for spins that can tilt. On 60 random magnets with small cells, in the DFT code but with smearing, older PAW data and coarser k-meshes, the spin–orbit part in its multicollinear form, which we trust less, differed from the projected form's by a median of 21%, and had the other sign for 6. In the projected form, second variation came within 10% of self-consistent runs for 56 of the 58 of those that had both."}, "notes": ["These values belong to the calculated collinear order, which may well not be the real one, and another order would have others.", "In the calculated order, spins are opposed in all of the Mn–Mn pairs at 2.64 Å and in none at 3.73 Å. The real crystal's pattern can be another.", "The remaining notes are on the crystal's structure and ground state.", "r²SCAN can give a metal moments that are too large, or that the real one lacks, and can choose the wrong order.", "r²SCAN's large moments on Mn made several metals' volumes over 5% too large in our tests."], "structure": {"cell": {"a": 3.727, "c": 8.207}, "sites": [["Mn", "4d", 0, 0.5, 0.25], ["Mo", "2a", 0, 0, 0], ["Ge", "2b", 0, 0, 0.5]], "relaxed_in": "r²SCAN", "starting_structure": "a calculated one from the Alexandria database"}, "values": {"anisotropy_constant_MJ_per_m3": -0.22, "anisotropy_energy_meV_per_magnetic_atom": -0.039, "easy_plane_at_right_angles_to": "c", "direction_is_clear_of_the_k_point_error": true, "orbital_moments_μB": {"spins along c": {"Mn": 0.01}, "spins along a": {"Mn": 0.02}}}, "ground_state": {"method": "r²SCAN", "program": "dft", "energy_above_hull_meV_per_atom": 109, "magnetic_order": "antiferromagnetic"}, "notes_on_the_results": {"notes": ["Spin–orbit coupling is added to the collinear state by second variation. In r²SCAN the spin moments within atomic spheres are Mn ±3.45 μB.", "The spins lie in the plane at right angles to c. Along c they cost 0.0391 meV per magnetic atom more, so K = −0.220 MJ/m³, to within about 0.033 from the k-points and how they are summed.", "In meV per magnetic atom, the energy along a less that along c is made of −0.116 from spin–orbit coupling in second variation with smearing, −0.001 from removing the smearing and +0.078 from the dipolar fields between the atoms (without a sample's shape). Half the change in each element's spin–orbit energy is Mn −0.061, Mo −0.061, Ge +0.002. That splits what two elements cause together equally between them, and would add up to the first part if second order were exact.", "Orbital moments are means over a site's atoms, projected on orthogonalised (Löwdin) atomic orbitals, in second variation, and positive where parallel to the atom's spin.", "The dipolar part is summed over the spin density of the run without spin–orbit coupling. It leaves out each atom's field on itself, taking an atom to be all the points that lie nearest to it.", "In its projected form, r²SCAN sees the spin density only along the direction that is being tested, so a tilt of the spins away from that direction has no exchange field.", "The finest k-mesh has 3,456 points. The directions' energies are summed on it by tetrahedra, which have no smearing but converge more slowly with the k-mesh. The density, the spin and orbital moments and the elements' shares have a Gaussian smearing of 0.1 eV. The PAW data and the cutoff, of 528 eV, are the defaults of the DFT code.", "The anisotropy is for 0 K, and includes the dipolar energy. We haven't tested the orbital moments against measurements. The anisotropy belongs to the distorted crystal, and can be quite different in space group Fm-3m, with which the relaxation began.", "The remaining notes are on the crystal's structure and ground state.", "The crystal's relaxation began in space group Fm-3m with 4 atoms in the primitive cell, and didn't keep that symmetry."]}, "run_times": {"this_property": ["r²SCAN single point (8 atoms, 432 k-points, spin-polarised): 19 s on 4 vCPUs (Intel Xeon).", "NumPy and SciPy, dipolar sum over the spin density: 4 s on 4 vCPUs (Intel Xeon).", "r²SCAN single point with force-theorem magnetic anisotropy, continued from the converged state (8 atoms, 432 k-points, 3,456-point k-mesh for the non-self-consistent bands, spin-polarised): 3.2 min on 4 vCPUs (Intel Xeon).", "Together these used 14 vCPU-minutes."]}}